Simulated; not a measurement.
{"formula": "Sr2CaSbN", "space_group": "P4/mmm", "property": "refractive index and optical absorption", "method": {"name": "r²SCAN+rVV10 by independent particles, moved to HSE06's gap, without excitons, local fields, phonons or spin–orbit coupling", "program": "dft", "known_error": "In our tests on 54 crystals with direct gaps over 1.2 eV, it missed the refractive index measured below the gap by 3% on average, while Abbe numbers were about a quarter too high, and absorption near the edge was often only half the measured."}, "notes": ["If p, d or f levels of Sb form a band edge, spin–orbit coupling mixes them, which can brighten a weak or forbidden transition, though not one that parity forbids, and can shrink the spread between polarisations."], "caution": "Some of these results are doubtful; see the notes after them.", "structure": {"cell": {"a": 5.16, "c": 4.865}, "sites": [["Sr", "2e", 0, 0.5, 0.5], ["Ca", "1a", 0, 0, 0], ["Sb", "1c", 0.5, 0.5, 0], ["N", "1b", 0, 0, 0.5]], "relaxed_in": "r²SCAN+rVV10", "starting_structure": "a calculated one from the Alexandria database"}, "values": {"refractive_index_at_long_wavelengths": 2.84, "electronic_permittivity": 8.07, "refractive_index_at_589_nm": 3.29, "refractive_index_at_589_nm_by_polarisation": {"across c": 3.34, "along c": 3.19}, "birefringence_at_long_wavelengths": 0.119, "birefringence_at_589_nm": 0.151, "abbe_number": null, "onset_of_direct_absorption_at_1_per_μm_eV": 0.92, "onset_above_band_gap_eV": 0.11, "onset_of_direct_absorption_at_10_per_μm_eV": 2.27, "direct_absorption_at_589_nm_per_μm": 6.1, "efficiency_of_an_ideal_solar_cell_0.5_μm_thick_by_direct_absorption_percent": 23.6}, "ground_state": {"method": "r²SCAN+rVV10", "program": "dft", "energy_above_hull_meV_per_atom": 16, "magnetic_order": "none"}, "notes_on_the_results": {"notes": ["Every transition is moved up by 0.38 eV, which makes the least direct gap 0.80 eV, as in HSE06. That is also its band gap.", "The transition across r²SCAN+rVV10's least direct gap, at Γ, is weak: its Kane energy 2|p|²/m is 0.96 eV, as a mean over polarisations (1.4 across c and 0.00 along c). That is summed over the 2 transitions within about 0.03 eV of the lowest. The first transition at that point whose mean Kane energy is 1 eV or more lies 1.04 eV higher.", "Some polarisation reaches 1 per μm at 0.85 eV, and at 1.03 eV all of them do, a spread of 0.18 eV. By axis, it is first reached at 0.85 eV across c and 1.03 eV along c.", "Up to 8 eV, the mean ε₂, smoothed, has peaks of 11 at 4.1 eV and 11 at 5.0 eV.", "Light of 589 nm lies above the direct gap, so the index there is the real part of a complex one, which we haven't tested and which can change fast with the wavelength. The mean index rises by 0.2533 from 656 to 486 nm, for an Abbe number of 9.0, which doesn't count, since the crystal absorbs at or near those wavelengths.", "Sunlight (AM1.5G) offers 54.2 mA/cm² above the band gap of 0.80 eV, of which a film 500 nm thick on a mirror, with no reflection at its front, absorbs 49.4. With only the radiative loss of a perfect absorber with that gap, a film's efficiency would be 23.6%.", "Spin–orbit coupling, which is left out, narrows the least direct gap by 0.11 eV, and may move the onsets by as much.", "The onsets share the error of HSE06's gap. In our tests on 27 semiconductors to which it gave under 1 eV, HSE06 missed the measured gap by 0.2 eV on average.", "The remaining notes are on the crystal's structure and ground state.", "In r²SCAN+rVV10, a gap as narrow as this crystal's is often half the real one, or less."]}, "run_times": {"this_property": ["HSE06 single point (5 atoms, 108 k-points): 10 s on 16 vCPUs (AMD EPYC).", "r²SCAN+rVV10 single point with independent-particle optics, 2 runs (5 atoms, 250 k-points): 10 s (1 k-point for the optics, 23 empty bands) and 75 s (40 empty bands) on 4 vCPUs (AMD EPYC).", "Together these used 8.3 vCPU-minutes."]}}